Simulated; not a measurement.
{"formula": "C2H12FeN10O6", "space_group": "P-1", "property": "relaxed structure and formation energy", "method": {"name": "r²SCAN+rVV10", "program": "dft", "known_error": "On molecular and organic crystals with hydrogen in our tests, none with a Hubbard U, it put 14 formation energies 0.1 eV per atom below their measured enthalpies, and made volumes 5% too small, on average. Its competing phases and elements may have used any of our builds. Put on one zero, their energies agreed within 0.13 meV per atom in nine of ten, but about one magnetic run in fifty ended in another state."}, "notes": ["The hull is built from a list of measured and predicted phases of these elements, in the same method. Most of those were relaxed by a learned potential and then loosely by DFT, which in a few left the potential's cell as it was.", "In our tests the cohesive energies of 22 transition metals missed by 0.4 eV per atom on average, and a compound carries its elements' errors in proportion.", "The formation energy leaves out zero-point energy, which matters with so much hydrogen.", "An organic compound can lie far above the hull and still keep, since its bonds change only over high barriers.", "The groups are judged by their atoms' distances, and leave out bonds to metals.", "A label such as O1 counts that element's sites, in the structure's order.", "The formation energy is relative to ferromagnetic bcc Fe, graphite, O₂ molecules, N₂ molecules and H₂ molecules.", "Our list of phases has no other structure of this formula, so none was compared.", "Without a U, r²SCAN+rVV10 can turn an insulating salt or complex with moments into a metal.", "r²SCAN+rVV10 can give a metal moments that are too large, or that the real one lacks, and can choose the wrong order."], "caution": "Some of these results are doubtful; see the notes after them.", "structure": {"cell": {"a": 6.11, "b": 6.64, "c": 7.567, "alpha": 77.64, "beta": 74.96, "gamma": 70.91}, "sites": [["Fe", "1a", 0, 0, 0], ["C", "2i", 0.2005, 0.1251, 0.5663], ["O", "2i", 0.1347, 0.2165, 0.0542], ["O", "2i", 0.3385, 0.8004, 0.9285], ["O", "2i", 0.3608, 0.4538, 0.7996], ["N", "2i", 0.0246, 0.1499, 0.719], ["N", "2i", 0.1141, 0.6814, 0.5228], ["N", "2i", 0.1147, 0.2295, 0.4148], ["N", "2i", 0.1688, 0.728, 0.3431], ["N", "2i", 0.4266, 0.0092, 0.579], ["H", "2i", 0.1574, 0.22, 0.1781], ["H", "2i", 0.2239, 0.305, 0.9584], ["H", "2i", 0.2903, 0.5208, 0.69], ["H", "2i", 0.341, 0.6629, 0.8933], ["H", "2i", 0.4173, 0.8715, 0.812], ["H", "2i", 0.4702, 0.6226, 0.2422]], "relaxed_in": "r²SCAN+rVV10", "before_relaxation": {"source": "a measured one from the Crystallography Open Database", "space_group": "P-1", "cell": {"a": 6.245, "b": 6.976, "c": 7.826, "alpha": 76.42, "beta": 74.14, "gamma": 69.84}, "sites": [["Fe", "1a", 0, 0, 0], ["C", "2i", 0.2009, 0.125, 0.5618], ["O", "2i", 0.1617, 0.1912, 0.0508], ["O", "2i", 0.3288, 0.7802, 0.9369], ["O", "2i", 0.3598, 0.4497, 0.7946], ["N", "2i", 0.0314, 0.1482, 0.7101], ["N", "2i", 0.1051, 0.6853, 0.5258], ["N", "2i", 0.121, 0.2259, 0.4135], ["N", "2i", 0.1596, 0.7315, 0.3497], ["N", "2i", 0.4299, 0.0062, 0.5738], ["H", "2i", 0.158, 0.207, 0.1563], ["H", "2i", 0.21, 0.284, 0.975], ["H", "2i", 0.297, 0.508, 0.705], ["H", "2i", 0.329, 0.672, 0.903], ["H", "2i", 0.422, 0.829, 0.851], ["H", "2i", 0.498, 0.614, 0.246]]}}, "values": {"formation_energy_eV_per_atom": -0.48, "energy_above_hull_meV_per_atom": 223, "cohesive_energy_eV_per_atom": 4.14, "band_gap_eV": 0.0, "states_at_fermi_level_per_eV_per_atom": 0.05, "unenhanced_sommerfeld_coefficient_mJ_per_K2_per_mol_of_atoms": 0.13, "density_g_per_cm3": 1.96, "volume_Å3_per_atom": 8.95, "magnetic_order": "ferromagnetic", "kind_of_order_is_decided_in_this_method": false, "net_moment_μB_per_formula_unit": 4.0, "covalent_groups_of_non_metals_per_formula_unit": {"C2N10": 1, "H2O": 6}, "dimensions_of_bonding": 1, "is_polar": false, "nearest_neighbours_Å": {"O–H": 0.99, "N–N": 1.3, "C–N": 1.34, "Fe–O": 2.03}, "neighbours": {"Fe": "4 O (2 at 2.03 and 2 at 2.06 Å) and 2 N at 2.14 Å [FeO₄N₂ octahedron]", "C": "3 N (1 at 1.34 and 2 at 1.36 Å)", "O1 and O2": "2 H at 0.99 to 1.00 Å (103 to 110° apart) and 1 Fe at 2.03 to 2.06 Å", "O3": "2 H at 0.99 Å (109° apart)", "N1": "1 N at 1.33 Å, 1 C at 1.36 Å (N–N–C 105°) and 1 Fe at 2.14 Å", "N2 and N4": "2 N at 1.31 to 1.33 Å (109 to 111° apart)", "N3 and N5": "1 N at 1.30 to 1.33 Å and 1 C at 1.34 to 1.36 Å (N–N–C 105 to 114°)", "H1, H3, H5 and H6": "1 O at 0.99 Å, facing 1 N at 1.75 to 1.81 Å (O–H···N 153 to 172°)", "H2 and H4": "1 O at 0.99 to 1.00 Å, facing 1 O at 1.62 to 1.65 Å (O–H···O 170 to 178°)"}, "lowest_mixture_of_other_formulas": [{"formula": "NH4CH2O2N", "space_group": "Ibam", "share_of_atoms": 0.562, "formation_energy_eV_per_atom": -0.731, "structure_is_from": "the Materials Project"}, {"formula": "N2", "space_group": "P4_2/mnm", "share_of_atoms": 0.204, "formation_energy_eV_per_atom": -0.047, "structure_is_from": "the Materials Project"}, {"formula": "(NH4)4(CO3)(HCO3)2·H2O", "space_group": "Fmm2", "share_of_atoms": 0.1, "formation_energy_eV_per_atom": -0.915, "structure_is_from": "the Materials Project"}, {"formula": "Fe2O3", "space_group": "R-3c", "share_of_atoms": 0.081, "formation_energy_eV_per_atom": -1.735, "structure_is_from": "the Materials Project"}, {"formula": "NH4HCO3", "space_group": "Pccn", "share_of_atoms": 0.054, "formation_energy_eV_per_atom": -0.965, "structure_is_from": "the Materials Project"}], "energy_above_that_mixture_meV_per_atom": 223}, "measured": ["Measured at an unlisted temperature: a = 6.245 Å, b = 6.976 Å, c = 7.826 Å, α = 76.42°, β = 74.14° and γ = 69.84° (Jiao et al., Acta Crystallographica E, 2010; COD 2227840). The relaxed volume is 8.8% smaller. In the measured cell, the relaxed fractional coordinates put every atom but H within 0.20 Å of its measured place, and every H within 0.38 Å. A measured place of H is often rough, above all where it was found with X-rays, which hardly see H and put it too near the atom that it is bonded to. One N atom's nearest N in the measured crystal lies at 1.25 Å, and in the relaxed one those two lie 1.30 Å apart. Either the calculation or the measurement may be at fault, since published coordinates are often much less sure than the cell.", "Measured: volume 9.81 Å³/atom (273 K, diffraction)."], "notes_on_the_results": {"notes": ["DFT reaches this structure both by itself and after a learned potential has taken the relaxation's first steps. No distortion of lower symmetry was looked for, except any that an order of spins or orbitals brings, so the crystal may be unstable against one.", "The states at the Fermi level are averaged over about 0.1 eV. Its bands overlap so little that this average may be what gives it most of them, so they and the Sommerfeld coefficient are only rough.", "Its volume ends 9% smaller than in the measured structure from which it began. The calculation leaves out thermal and zero-point expansion.", "Through its 4 O and 2 N, Fe shares corners with 2 C. Through its 3 N, C shares a corner with 1 Fe.", "The strongest bonds, judged by their lengths, form chains and separate H₂O groups, and the shortest contact between those is O–H at 1.62 Å. Between atoms other than H it is O–O at 2.62 Å.", "The relaxed crystal is itself among the listed phases, and the Materials Project or the COD lists a sample in its space group.", "The magnetic order is undecided, since the lowest states are too close to rank with confidence.", "Any gap is under 0.05 eV, as the valence and conduction bands touch or nearly do."]}, "run_times": {"relaxation_and_ground_state": ["The learned potential PET-OMat, first guess at the structure, which DFT may not use (31 atoms): 11 s on 4 vCPUs (Intel Xeon).", "r²SCAN+rVV10 single point, 19 runs: from 10 s (31 atoms, 36 k-points, spin-polarised) to 82 s (124 atoms, 56 k-points, spin-polarised, light settings) on 16 vCPUs (AMD EPYC), summing to 10 min.", "r²SCAN+rVV10 single point (31 atoms, 384 k-points): 3 s on one H100 GPU.", "r²SCAN+rVV10 relaxation, 14 runs: from 14 s (31 atoms, 60 k-points, spin-polarised, 2 steps) to 3.6 min (124 atoms, 96 k-points, spin-polarised, 2 steps) on 16 vCPUs, summing to 19 min.", "r²SCAN+rVV10 relaxation (31 atoms, 384 k-points, spin-polarised, 2 steps): 5 s on one H100 GPU.", "r²SCAN+rVV10 single point with band energies, 4 runs (31 atoms, 384 k-points, spin-polarised): from 53 s (bands at 22 k-points) to 2.2 min (bands at 445 k-points) on 16 vCPUs (AMD EPYC), summing to 5.2 min.", "Together these used 9.3 vCPU-hours and 8 s of an H100."]}}